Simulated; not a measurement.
{"formula": "Ca2In3Ge2", "space_group": "Cmmm", "property": "optical response and colour of a metal", "method": {"name": "r²SCAN", "program": "dft", "known_error": "In our tests on 21 metals, its reflectance near 633 nm missed the measured one by 4 percentage points in the median, but by 19 to 28 in copper, TiN and AuAl₂, and in an earlier test by 38 in VN."}, "notes": ["The spectrum is that of independent particles, without local fields or spin–orbit coupling. The free electrons' damping isn't calculated, but taken as 0.1 eV. The transitions between bands are smeared by 0.1 eV, and their lifetimes, which would smooth peaks and dips, are left out.", "A reflectance is a flat surface's at normal incidence, and the colour is that of its mirror reflection in daylight. They and ε are means over polarisations. The film is free-standing and has that mean ε, and the sunlight is AM1.5G. The sphere is far smaller than the wavelength, and a value for a range is a mean over photon energy. The dip is the lowest clear local minimum from 390 to 750 nm, and its place is only rough.", "The lowest plasmon is taken as the first energy at which ε₁ rises through zero with an ε₂ under 2, or under 5 if that zero is sharp. The strongest peak of energy loss can lie far higher. Over 8 eV ε₁ often grazes zero, so the plasmon can be many eV wide, and another zero could have counted. Its energy hasn't been tested against measurement."], "values": {"unscreened_plasma_energy_of_free_electrons_eV": 5.47, "least_unscreened_plasma_energy_over_polarisations_eV": 4.92, "polarisation_of_plasmon_and_onset": "along a", "lowest_plasmon_eV": 12.3, "interband_onset_eV": null, "reflectance_percent": {"450 nm": 57, "550 nm": 66, "633 nm": 70, "650 nm": 70}, "permittivity_at_633_nm": {"ε1": -13, "ε2": 21}, "dip_in_reflectance": {"wavelength_nm": 460, "reflectance_percent": 56}, "interband_ε2": {"0.5 eV": 75, "0.75 eV": 58, "1 eV": 34, "1.25 eV": 27, "1.5 eV": 22, "2 eV": 20, "3 eV": 11, "5 eV": 4.4}, "plasmonic_quality_−ε1/ε2_at_633_nm": 0.6, "colour_CIELAB": {"L*": 85, "a*": 0, "b*": 7, "C*": 7}, "sunlight_absorbed_by_an_opaque_piece_percent": 30, "daylight_through_a_10_nm_film_percent": 23, "width_of_hyperbolic_range_eV": 0.0, "absorption_of_a_small_sphere_in_water_um2_per_um3": {"400 to 700 nm": 19, "700 to 1350 nm": 4.2}, "mean_interband_ε2_from_800_to_2500_nm": 41}, "structure": {"cell": {"a": 3.926, "b": 20.443, "c": 4.417}, "sites": [["Ca", "4i", 0, 0.1686, 0], ["In", "2a", 0, 0, 0], ["In", "4j", 0, 0.427, 0.5], ["Ge", "4j", 0, 0.2884, 0.5]], "relaxed_in": "r²SCAN", "starting_structure": "a calculated one from the Alexandria database"}, "ground_state": {"method": "r²SCAN", "program": "dft", "energy_above_hull_meV_per_atom": 81, "magnetic_order": "none"}, "notes_on_the_results": {"notes": ["The free electrons' plasma energy is 5.47 eV (6.1 along a, 4.9 along b and 5.4 along c). The plasmon is given for light polarised along a, where the crystal conducts best. With the transitions between bands, the lowest plasmon lies at 12.30 eV, where that polarisation's ε₁ rises through zero and ε₂, with the free electrons' part, is 0.20.", "For light polarised along a, the ε₂ of the transitions between bands is already over 1 at 0.3 eV, the lowest energy that is looked at, so no onset is given. A clear window, in which it stays under 1 just above the plasmon, is looked for only where the plasmon lies under 5 eV.", "At 633 nm, depending on the polarisation, it reflects 68% along a, 71% along b and 70% along c, a contrast of 2 points by the unrounded values.", "The absorption of a small sphere of it in water has no strong, clear peak between 0.5 and 5 eV, but rises to 117 μm² per μm³ by 5 eV. The sphere's plasmon needs ε₁ near −3.5 and a small ε₂.", "From 1.40 eV to 1.62 eV, ε₁ is negative for one polarisation and positive for another. But to count as hyperbolic it has to be larger in size than ε₂ in both, and no such range is 0.05 eV wide. Within that stretch it comes nearest at 1.52 eV, where ε is −20 + 16i along a, 4.1 + 40i along b and −13 + 14i along c."]}, "run_times": {"this_property": ["r²SCAN single point with independent-particle optics (7 atoms, 384 k-points, 192-point k-mesh for the optics, 106 bands, k·p interpolation between the k-points): 82 s on 4 vCPUs (AMD EPYC)."]}}